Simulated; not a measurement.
{"formula": "RbGeP", "space_group": "Cm", "property": "spin–orbit splittings at the band edges", "method": {"name": "r²SCAN with spin–orbit coupling", "program": "dft", "known_error": "In our tests on 11 semiconductors with no atom heavier than tellurium, r²SCAN's split-off energies were typically 5% under the measured ones (in Carrier and Wei, arXiv:cond-mat/0403409), while its gaps are usually too narrow, and its spin splittings have had only one test against measurement (Sakano et al., arXiv:1205.3005)."}, "notes": ["The bands, and so the gap, were made self-consistent with spin–orbit coupling, with no atom moved.", "Coordinates of k are in the reciprocal axes of the conventional cell.", "The remaining notes are on the crystal's structure and ground state.", "The gap in r²SCAN+rVV10 is typically 20 to 30% too narrow, by our tests."], "values": {"r²SCAN_gap_without_the_coupling_eV": 2.3, "r²SCAN_gap_with_the_coupling_eV": 2.3, "valence_top_at": "near k = (0.31, 0.01, 0.24)", "conduction_bottom_at": "zone-boundary point k = (0.5, 0.5, 0)", "valence_spin_splitting_meV": 3, "conduction_spin_splitting_meV": 0, "conduction_spin_splitting_coefficient_α_eV_Å": "under 0.05"}, "structure": {"cell": {"a": 11.743, "b": 6.821, "c": 7.084, "beta": 127.39}, "sites": [["Rb", "2a", 0, 0, 0], ["Rb", "2a", 0.4817, 0, 0.4253], ["Ge", "2a", 0.5291, 0, -0.0353], ["Ge", "2a", 0.784, 0, 0.3562], ["P", "4b", 0.2235, 0.3382, 0.0059]], "relaxed_in": "r²SCAN+rVV10", "starting_structure": "a calculated one from the Alexandria database"}, "ground_state": {"method": "r²SCAN+rVV10", "program": "dft", "energy_above_hull_meV_per_atom": 112, "magnetic_order": "none"}, "notes_on_the_results": {"notes": ["Without the coupling, neither edge is a threefold level that lies clear of the other bands, so no split-off energy is given.", "Spins at the valence edge: the band's two branches lie 3.3 meV apart. The edge is a valley away from the k-points at which time reversal makes them meet, so it has no linear coefficient.", "Spins at the conduction edge: the band's two branches lie within 1 meV of each other. Near the zone-boundary point k = (0.5, 0.5, 0) they have no splitting that is linear in k, or one with a coefficient under 0.05 eV Å. The fit gives about 0.049, which is too small to be resolved here."]}, "run_times": {"this_property": ["r²SCAN single point, 2 runs (6 atoms): 7 s (48 k-points) and 14 s (192 k-points) on 4 vCPUs (Intel Xeon).", "r²SCAN single point with band energies, 3 runs (6 atoms, 48 k-points): from 10 s (bands at 15 k-points) to 24 s (bands at 30 k-points) on 4 vCPUs (Intel Xeon), summing to 50 s.", "r²SCAN+SOC single point with band energies (6 atoms, 48 k-points, with a search for the band edges over many further k-points): 31 s on 16 vCPUs (Intel Xeon).", "Together these used 13 vCPU-minutes."]}}